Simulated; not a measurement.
{"formula": "ScSnF7", "space_group": "P2_1", "property": "electric field gradients and quadrupole couplings", "method": {"name": "r²SCAN", "program": "dft", "known_error": "In our tests on 74 crystals, 83 quadrupole couplings of various elements lay typically 10% from the measured ones, and within 25% four times in five, though small ones can be far off."}, "notes": ["The gradients are for atoms at rest. Vzz is the tensor's principal value of largest size. A coupling is the size of eQVzz/h, for the isotope's tabulated quadrupole moment Q (Stone, IAEA, INDC(NDS)-0833, 2021). A site's number counts its element's sites in the structure's order.", "Spin–orbit coupling is left out, which can move the gradients at and beside Sn. In our tests it moved some heavy elements' by next to nothing, and Bi's in Bi₂Se₃ by over half.", "The remaining notes are on the crystal's structure and ground state.", "The gap of a halide in r²SCAN is typically 25 to 35% too narrow, by our tests."], "structure": {"cell": {"a": 5.666, "b": 5.449, "c": 7.939, "beta": 104.25}, "sites": [["Sc", "2a", 0.1457, 0, 0.1868], ["Sn", "2a", 0.3229, -0.0012, 0.7289], ["F", "2a", 0.0205, 0.2567, 1.0009], ["F", "2a", 0.0421, 0.7745, 0.7009], ["F", "2a", 0.1199, 0.2972, 0.7126], ["F", "2a", 0.2743, 0.9902, 0.4772], ["F", "2a", 0.3831, 0.9777, 0.9811], ["F", "2a", 0.3828, 0.7041, 0.2529], ["F", "2a", 0.4529, 0.2168, 0.2626]], "relaxed_in": "r²SCAN", "starting_structure": "a guess, made by putting other elements into another crystal's structure, and relaxing or resizing it with learned potentials"}, "values": {"sites": {"Sc": {"Vzz_1e21_V_per_m2": 2.73, "asymmetry": 0.52, "Vzz_axis": "at 82° to its shortest bond (to F)", "isotope": "45Sc", "quadrupole_coupling_size_MHz": 14.5, "highest_NQR_line_MHz": 3.02}, "Sn": {"Vzz_1e21_V_per_m2": -5.61, "asymmetry": 0.08}, "F1": {"Vzz_1e21_V_per_m2": 8.94, "asymmetry": 0.35}, "F2": {"Vzz_1e21_V_per_m2": 13.5, "asymmetry": 0.2}, "F3": {"Vzz_1e21_V_per_m2": 13.6, "asymmetry": 0.11}, "F4": {"Vzz_1e21_V_per_m2": 15.4, "asymmetry": 0.0}, "F5": {"Vzz_1e21_V_per_m2": 13.7, "asymmetry": 0.22}, "F6": {"Vzz_1e21_V_per_m2": 13.6, "asymmetry": 0.15}, "F7": {"Vzz_1e21_V_per_m2": 13.5, "asymmetry": 0.17}}}, "ground_state": {"method": "r²SCAN", "program": "dft", "energy_above_hull_meV_per_atom": 5, "magnetic_order": "none"}, "notes_on_the_results": {"notes": ["The remaining notes are on the crystal's structure and ground state.", "The crystal lies 5 meV per atom above another structure of this formula, one built by analogy with a form of SmSnF₇, in space group P2_1/c."]}, "run_times": {"this_property": ["r²SCAN single point with electric field gradients (18 atoms, 180 k-points): 13 s on 16 vCPUs (AMD EPYC)."]}}